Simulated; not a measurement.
{"formula": "La7Ir4Pd", "space_group": "Cm", "property": "orbital make-up of the electronic states", "method": {"name": "r²SCAN, with Löwdin's projections of the states", "program": "our DFT code", "known_error": "In our tests on 61 crystals, our DFT code and VASP agreed within 0.05 eV on a centre and 1 point on a share nine times in ten, but another choice of orbitals often changes a share by 10 to 60% of itself, and typically moves a centre by 0.1 eV, or by 0.3 for an early metal's d and 0.7 for a metal's p."}, "notes": ["Our DFT code projects the states on free atoms' orbitals, made orthogonal by Löwdin's method, and our own script averages over energy, so counts and shares are approximate.", "A shell's centre is the mean energy of the middle 80% of its filled states, over all its element's atoms, and its marks are the means around their 10% and 90% points. Its count includes its share of the bonds, so a formally empty shell has one too.", "Energies are from the Fermi level, and states are counted down to −12 eV, or −17 for La 5d. A shell may have gaps between its marks, so its centre is a mean and needn't be a level. Weight in a distant band can pull a mark far out, and the centre too.", "Densities of states are of both spins, and are converged to about 5%, except beside narrow peaks and in dips. Those at the Fermi level are averaged over about 0.1 eV, so beside a steep edge they take in its tail.", "The rest of the states lies in shells that aren't named, such as most elements' outer s, or in no orbital, as between the atoms. Most metals' empty p shells aren't projected on, so their neighbours' counts and shares take in part of that weight.", "The d shell of La is wide enough to take in part of the neighbours' states, so its weight in the filled states and at the Fermi level can be too high.", "The f shell of La is empty in the free atom, so its count is mixed in from other states, and its weight in the filled states and at the Fermi level depends much on the projection.", "These states are calculated without spin–orbit coupling, which would split Ir 5d."], "values": {"filled_shells": {"La 5d": {"electrons_per_atom": 2.1, "centre_eV": -2.35, "lower_mark_eV": -3.7, "upper_mark_eV": -0.4}, "La 4f": {"electrons_per_atom": 0.2, "centre_eV": -2.19, "lower_mark_eV": -3.3, "upper_mark_eV": -0.5}, "Ir 5d": {"electrons_per_atom": 8.1, "centre_eV": -2.47, "lower_mark_eV": -3.2, "upper_mark_eV": -1.9}, "Pd 4d": {"electrons_per_atom": 9.2, "centre_eV": -3.59, "lower_mark_eV": -4.0, "upper_mark_eV": -2.9}}, "states_at_the_fermi_level_per_eV_per_atom": 0.63, "mean_states_per_eV_per_atom_in_ranges_from_the_fermi_level": {"−1.5 to 0 eV": 0.4, "−0.3 to 0 eV": 0.59, "0 to 0.3 eV": 0.69, "0 to 1.5 eV": 1.0}, "shares_at_the_fermi_level_percent": {"La 5d": 62, "Ir 5d": 7, "La 4f": 6, "Pd 4d": 1, "the rest": 24}, "states_at_the_fermi_level_per_eV_per_atom_of_its_element": {"La 5d": 0.67, "La 4f": 0.063, "Ir 5d": 0.14, "Pd 4d": 0.05}}, "structure": {"cell": {"a": 13.873, "b": 4.094, "c": 12.374, "beta": 104.58}, "sites": [["La", "2a", 0, 0, 0], ["La", "2a", 0.0851, 0, 0.3038], ["La", "2a", 0.2203, 0, 0.8452], ["La", "2a", 0.3906, 0, 0.4018], ["La", "2a", 0.4806, 0, 0.709], ["La", "2a", 0.6928, 0, 0.5648], ["La", "2a", 0.7837, 0, 0.1385], ["Ir", "2a", 0.051, 0, 0.5631], ["Ir", "2a", 0.4382, 0, 0.1739], ["Ir", "2a", 0.6175, 0, 0.928], ["Ir", "2a", 0.7379, 0, 0.3531], ["Pd", "2a", 0.8505, 0, 0.7787]], "relaxed_in": "r²SCAN", "starting_structure": "a calculated one from the Alexandria database"}, "ground_state": {"method": "r²SCAN", "program": "our DFT code", "energy_above_hull_meV_per_atom": 29, "magnetic_order": "none"}, "notes_on_the_results": {"notes": ["Within 1.5 eV of the Fermi level the density of states, per eV and atom and averaged over about 0.1 eV, is highest (1.44) at the upper end of that range. Within 1.5 eV of the Fermi level it is lowest (0.074) at −1.30 eV."]}, "run_times": {"this_property": ["Our DFT code, r²SCAN single point with density of states (12 atoms, 243 k-points, 1,734-point k-mesh for the density of states): 4.3 min on 16 vCPUs (AMD EPYC)."]}}